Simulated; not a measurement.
{"formula": "RbK2BiCl6", "space_group": "R3", "property": "refractive index and optical absorption", "method": {"name": "r²SCAN+rVV10 by independent particles, moved to HSE06's gap, without excitons, local fields, phonons or spin–orbit coupling", "program": "dft", "known_error": "In our tests on 54 crystals with direct gaps over 1.2 eV, it missed the refractive index measured below the gap by 3% on average, while Abbe numbers were about a quarter too high, and absorption near the edge was often only half the measured."}, "notes": ["The onsets share the error of HSE06's gap. In our tests on 56 compounds of Tl, Pb or Bi, HSE06 without spin–orbit coupling missed the measured gap by 0.5 eV on average, and was usually too wide.", "Coordinates of k are in the reciprocal axes of the conventional cell.", "The remaining notes are on the crystal's structure and ground state.", "Without spin–orbit coupling, the gap in r²SCAN+rVV10 of a compound of Pb, Bi or Po can be far wider than the real one, as it is in PbTe and Bi₂Te₃.", "With spin–orbit coupling a gap in r²SCAN+rVV10 is usually too narrow, so it needn't be nearer the real one than the gap without."], "caution": "Some of these results are doubtful; see the notes after them.", "structure": {"cell": {"a": 7.753, "c": 19.614}, "sites": [["Rb", "3a", 0, 0, 0], ["K", "3a", 0, 0, 0.2089], ["K", "3a", 0, 0, 0.7227], ["Bi", "3a", 0, 0, 0.5128], ["Cl", "9b", -0.0026, 0.7286, 0.5998], ["Cl", "9b", 0.0486, 0.3436, 0.1085]], "relaxed_in": "r²SCAN+rVV10", "starting_structure": "a calculated one from the Alexandria database"}, "values": {"refractive_index_at_long_wavelengths": 1.71, "electronic_permittivity": 2.92, "refractive_index_at_589_nm": 1.75, "refractive_index_at_589_nm_by_polarisation": {"across c": 1.75, "along c": 1.74}, "birefringence_at_long_wavelengths": 0.009, "birefringence_at_589_nm": 0.01, "abbe_number": 25, "onset_of_direct_absorption_at_1_per_μm_eV": 5.22, "onset_above_band_gap_eV": 0.0, "onset_of_direct_absorption_at_10_per_μm_eV": 5.28, "direct_absorption_at_589_nm_per_μm": 0, "efficiency_of_an_ideal_solar_cell_0.5_μm_thick_by_direct_absorption_percent": 0.0}, "ground_state": {"method": "r²SCAN+rVV10", "program": "dft", "energy_above_hull_meV_per_atom": 45, "magnetic_order": "none"}, "notes_on_the_results": {"notes": ["Every transition is moved up by 0.56 eV, which makes the least direct gap 5.22 eV, as in HSE06. That is also its band gap.", "The transition across r²SCAN+rVV10's least direct gap, at the zone-boundary point k = (0, 0, 1.5), is allowed: its Kane energy 2|p|²/m is 1.47 eV, as a mean over polarisations (0.00 across c and 4.4 along c).", "The polarisations' onsets lie close together: their spread, from where one reaches 1 per μm to where all do, is 0.03 eV.", "Up to 12 eV, the mean ε₂, smoothed by 0.1 eV, has peaks of 6.9 at 5.5 eV, 9.2 at 6.8 eV, 1.3 at 8.3 eV and 2.8 at 9.7 eV.", "Spin–orbit coupling, which is left out, narrows the least direct gap by 1.19 eV, and may move the onsets by as much.", "The remaining notes are on the crystal's structure and ground state.", "Another structure of this formula, one built by analogy with a form of CsK₂BiCl₆, in space group C2/c, lies 40 meV per atom below the crystal."]}, "run_times": {"this_property": ["HSE06 single point with band energies (10 atoms, 16 k-points, bands at 4 k-points): 25 s on 16 vCPUs (Intel Xeon).", "r²SCAN+rVV10 single point with independent-particle optics (10 atoms, 4×4×4 k-mesh, 101 bands, k·p interpolation between the k-points): 21 s on 4 vCPUs (AMD EPYC).", "r²SCAN+rVV10 single point with independent-particle optics (10 atoms, 4×4×4 k-mesh, 1 k-point for the optics, 32 empty bands): 31 s on 4 vCPUs (AMD EPYC).", "Together these used 10 vCPU-minutes."]}}